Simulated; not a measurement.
{"material": "HfO2 with La on 12.5% of the cation sites and Ta on 12.5% of the cation sites, stress-free", "wanted": "its permittivity, stiffness and piezoelectric constants", "series": ["Fluorite oxides with 4 La on cation sites and 4 Ta on cation sites, in a cell of 32 formula units, stress-free: the host changes", "HfO2 with 4 X on cation sites and 4 Ta on cation sites, in a cell of 32 formula units, stress-free: the element X changes", "HfO2 with n La on cation sites and n Ta on cation sites, in a cell of 32 formula units, stress-free: the number n changes"], "method": "Plane-wave PAW DFT in our DFT code, at 0 K, in a neutral periodic cell of 32 formula units, Hf24La4Ta4O64, with a smooth cutoff centred at 570 eV (510 in HSE06). Structures were searched with the learned potential PET-MAD, and relaxed on the forces of r²SCAN+rVV10. The cations are in one fixed quasi-random arrangement. The search for the tetragonal phase leans against forms in which Hf and Zr lose their eighth bond, so such a form can lie lower. The cell's edges are relaxed and its angles held, but for the monoclinic one. Values in r²SCAN, PBEsol, LDA and HSE06 are each relaxed again in that functional, on its own lattice. Gaps are between the last filled and the first empty level on four k-points that include Γ, after a search for lower electronic states. Optical permittivities and Born charges are by perturbation theory, on k-points that our DFT code refines. The ions' harmonic response, the stiffness and the Berry phases are by finite differences on the k-point (¼, ¼, ¼), and in HSE06 on those four points.", "definitions": "Permittivities are relative and at fixed strain, stiffnesses are at fixed field, and piezoelectric constants are the proper ones. All are those of one domain, with no part from moving walls, hopping defects or a change of phase. Axes 1, 2 and 3 are x, y and z, which lie along or near each cell's a, b and c. In the polar phase a is the long axis, and c points along the polarisation as counted from the fluorite structure. The tetragonal phase has a cell like the fluorite's, and its fourfold axis is that of its largest shift, which is usually a. d33f is along c, with the plane across it clamped. A mean is a third of the trace. The effective polar frequency is that at which one vibration with all the Born charges' strength would give the ions' part of the permittivity. The shifts are means along axis 3, for a field or a strain along it, and linearity is tested only there. Coordinations are Hoppe's effective ones.", "known_errors": ["Mean errors of r²SCAN+rVV10 against measurements at room temperature, with marks that were set beforehand: monoclinic and polar fluorites' static permittivity, 17% on 4 values (mark 25%); bulk yttria-stabilised zirconia's static permittivity, 21% on 4 values (mark 20%) and 44% on 1 change with doping, which misses; doped tetragonal and cubic films' static permittivity, 41% on 6 values (mark 25%), which misses; yttria-stabilised zirconia's optical permittivity, 9% on 1 value (mark 10%).", "For HfO2 and its alloys alone, the sizes were off by these amounts: static permittivity −31 to +145% (8 values).", "For ZrO2 and its alloys alone, the sizes were off by these amounts: static permittivity −11 to +27% (6 values); optical permittivity +9% (1 value).", "Laboratories differ by up to about half on these permittivities. Stiffnesses, piezoelectric constants, strained films and uncompensated vacancies weren't checked against measurements.", "Against denser k-meshes, in one or two doped cells, the semilocal permittivities, stiffnesses and e33 moved by 0.2% at most, and the shears' e by under 2%, but the one k-point splits tetragonal HfO2's two equal principal values by up to 6%.", "In 16 polar cells VASP, along our DFT code's patterns of shifts, differed on average by 2.9% in the ions' part of ε33, 3.7% in e33 and 0.6% in C33.", "In 3 doped hafnias, the standard deviation between two or three quasi-random arrangements was 0 to 2% in the monoclinic phase's mean static permittivity, 1 to 5% in the polar one's, 18 to 39% in the tetragonal one's and 7 to 43% in e33.", "In 5 doped zirconias, the standard deviation between two or three quasi-random arrangements was 0 to 1% in the monoclinic phase's mean static permittivity, 1 to 10% in the polar one's, 2 to 7% in the tetragonal one's and 3 to 32% in e33."], "doubts": ["Some of these results are doubtful; see the notes after them."], "phases": {"polar orthorhombic (Pca2₁)": {"mean_static_permittivity": {"r²SCAN+rVV10": 31.5, "PBEsol": 32.4, "LDA": 25.4}, "static_permittivity_11_22_33": {"r²SCAN+rVV10": [21.2, 31.5, 41.9], "PBEsol": [22.6, 33.1, 41.3], "LDA": [21.9, 27.3, 27.0]}, "mean_optical_permittivity": {"r²SCAN+rVV10": 4.75, "PBEsol": 5.17, "LDA": 5.3}, "e33_C_per_m2": {"r²SCAN+rVV10": -2.71, "PBEsol": -2.41, "LDA": -2.29}, "e31_C_per_m2": {"r²SCAN+rVV10": -2.47, "PBEsol": -2.43, "LDA": -1.64}, "e32_C_per_m2": {"r²SCAN+rVV10": -1.77, "PBEsol": -1.72, "LDA": -1.25}, "e15_C_per_m2": {"r²SCAN+rVV10": -0.43, "PBEsol": -0.42, "LDA": -0.19}, "e24_C_per_m2": {"r²SCAN+rVV10": 0.7, "PBEsol": 0.7, "LDA": 0.85}, "d33_pm_per_V": {"r²SCAN+rVV10": -9.0, "PBEsol": -7.8, "LDA": -6.2}, "d31_pm_per_V": {"r²SCAN+rVV10": -11.7, "PBEsol": -11.8, "LDA": -2.7}, "d32_pm_per_V": {"r²SCAN+rVV10": 0.0, "PBEsol": -0.3, "LDA": 0.0}, "d15_pm_per_V": {"r²SCAN+rVV10": -15.3, "PBEsol": -15.3, "LDA": -2.4}, "d24_pm_per_V": {"r²SCAN+rVV10": 9.0, "PBEsol": 9.5, "LDA": 10.3}, "d33f_pm_per_V": {"r²SCAN+rVV10": -10.67, "PBEsol": -9.81, "LDA": -7.1}, "C11_C22_C33_GPa": {"r²SCAN+rVV10": [199, 350, 328], "PBEsol": [194, 336, 318], "LDA": [340, 382, 326]}, "C23_C13_C12_GPa": {"r²SCAN+rVV10": [124, 59, 84], "PBEsol": [120, 60, 83], "LDA": [136, 108, 153]}, "C44_C55_C66_GPa": {"r²SCAN+rVV10": [75, 34, 80], "PBEsol": [69, 32, 75], "LDA": [86, 80, 120]}, "Hill_bulk_and_shear_moduli_GPa": {"r²SCAN+rVV10": [147, 71], "PBEsol": [144, 67], "LDA": [203, 99]}, "gap_eV": {"r²SCAN+rVV10": 4.16, "PBEsol": 3.69, "LDA": 3.48}, "lattice_constants_A": {"r²SCAN+rVV10": [5.343, 5.086, 5.147], "PBEsol": [5.335, 5.084, 5.143], "LDA": [5.219, 5.051, 5.064]}, "no_value": {"r²SCAN": "It relaxed to a structure nearer to the Pbcn phase. It ended 0.21 Å rms from the pure Pbcn phase, with 1 atom over 0.7 Å from its sites, and 14% of the way to the polar phase.", "HSE06": "It relaxed to a structure nearer to the Pbcn phase. It ended 0.20 Å rms from the pure Pbcn phase, with 1 atom over 0.7 Å from its sites, and 10% of the way to the polar phase."}, "what_explains_them_in_r²SCAN+rVV10": {"volume_per_cation_site_A3": 34.97, "density_g_per_cm3": 9.775, "by_element": {"La": {"coordination": 7.1, "bond_A": 2.396, "bader_charge_e": 2.15, "mean_born_charge_e": 4.28, "shift_against_O_pm_per_MV_per_cm": 1.56, "shift_against_O_pm_per_percent_of_strain": -1.36}, "Hf": {"coordination": 6.4, "bond_A": 2.127, "bader_charge_e": 2.73, "mean_born_charge_e": 5.26, "shift_against_O_pm_per_MV_per_cm": 2.0, "shift_against_O_pm_per_percent_of_strain": -2.05}, "Ta": {"coordination": 5.6, "bond_A": 1.981, "bader_charge_e": 3.01, "mean_born_charge_e": 6.13, "shift_against_O_pm_per_MV_per_cm": 1.3, "shift_against_O_pm_per_percent_of_strain": -1.64}, "O": {"coordination": 3.0, "bond_A": 2.115, "bader_charge_e": -1.35, "mean_born_charge_e": -2.62}}, "largest_shear_stress_that_the_held_shape_leaves_GPa": 1.0, "anions'_mean_polar_shift_A": 0.179, "effective_polar_frequency_per_cm": 241, "ions'_part_of_the_permittivity_33": {"linear": 37.1, "between fields of ±1 MV/cm": 41.3}, "with_the_ions_clamped": {"e33_C_per_m2": 0.45, "C33_GPa": 440}, "ions'_part_of_e33_C_per_m2": {"linear": -3.16, "between strains of ±0.5%": -3.53}}, "second_code": {"method": "VASP 6.6.1, in r²SCAN+rVV10 at 600 eV on a shifted 2×2×2 k-mesh, from its own forces, stresses and Berry phases at our DFT code's structure, with the ions free only along our DFT code's patterns of shifts", "ions'_part_of_the_permittivity_33": {"our DFT code": 37.11, "VASP": 35.94}, "e33_C_per_m2": {"our DFT code": -2.71, "VASP": -2.61}, "C33_GPa": {"our DFT code": 328, "VASP": 331}}}, "tetragonal (P4₂/nmc)": {"mean_static_permittivity": {"r²SCAN+rVV10": 34.6, "r²SCAN": 40.9, "PBEsol": 35.6, "LDA": 33.3, "HSE06": 35.4}, "static_permittivity's_principal_values": {"r²SCAN+rVV10": [21.6, 38.8, 43.5], "r²SCAN": [21.8, 41.0, 60.0], "PBEsol": [23.3, 40.3, 43.2], "LDA": [24.4, 32.8, 42.5], "HSE06": [21.6, 37.7, 46.7]}, "mean_optical_permittivity": {"r²SCAN+rVV10": 4.79, "r²SCAN": 4.75, "PBEsol": 5.21, "LDA": 5.27, "HSE06": 4.45}, "Hill_bulk_and_shear_moduli_GPa": {"r²SCAN+rVV10": [181, 53]}, "gap_eV": {"r²SCAN+rVV10": 4.17, "r²SCAN": 4.19, "PBEsol": 3.67, "LDA": 3.66, "HSE06": 5.39}, "lattice_constants_A": {"r²SCAN+rVV10": [5.256, 5.138, 5.124], "r²SCAN": [5.291, 5.153, 5.132], "PBEsol": [5.246, 5.135, 5.12], "LDA": [5.156, 5.083, 5.101], "HSE06": [5.284, 5.156, 5.129]}, "share_of_Hf_and_Zr_with_eight_bonds_of_those_that_vacancies_allow": {"r²SCAN+rVV10": 0.38, "r²SCAN": 0.33, "PBEsol": 0.38, "LDA": 0.42, "HSE06": 0.33}, "what_explains_them_in_r²SCAN+rVV10": {"volume_per_cation_site_A3": 34.59, "density_g_per_cm3": 9.881, "by_element": {"La": {"coordination": 7.5, "bond_A": 2.416, "bader_charge_e": 2.16, "mean_born_charge_e": 4.28, "shift_against_O_pm_per_MV_per_cm": 1.56}, "Hf": {"coordination": 6.5, "bond_A": 2.136, "bader_charge_e": 2.73, "mean_born_charge_e": 5.28, "shift_against_O_pm_per_MV_per_cm": 1.53}, "Ta": {"coordination": 5.5, "bond_A": 1.984, "bader_charge_e": 3.0, "mean_born_charge_e": 6.03, "shift_against_O_pm_per_MV_per_cm": 1.39}, "O": {"coordination": 3.1, "bond_A": 2.126, "bader_charge_e": -1.35, "mean_born_charge_e": -2.62}}, "largest_shear_stress_that_the_held_shape_leaves_GPa": 0.5, "anions'_mean_tetragonal_shift_along_a_b_c_A": [0.28, 0.12, 0.04], "effective_polar_frequency_per_cm": 227, "ions'_part_of_the_permittivity_33": {"linear": 36.1, "between fields of ±1 MV/cm": 36.9}}}, "monoclinic (P2₁/c)": {"mean_static_permittivity": {"r²SCAN+rVV10": 20.2, "r²SCAN": 21.0, "PBEsol": 21.1, "LDA": 20.0, "HSE06": 20.6}, "static_permittivity's_principal_values": {"r²SCAN+rVV10": [16.1, 21.3, 23.4], "r²SCAN": [16.6, 21.9, 24.4], "PBEsol": [16.8, 22.0, 24.6], "LDA": [15.9, 20.9, 23.2], "HSE06": [16.6, 20.9, 24.4]}, "mean_optical_permittivity": {"r²SCAN+rVV10": 4.74, "r²SCAN": 4.67, "PBEsol": 5.11, "LDA": 5.16, "HSE06": 4.34}, "Hill_bulk_and_shear_moduli_GPa": {"r²SCAN+rVV10": [142, 87]}, "gap_eV": {"r²SCAN+rVV10": 3.72, "r²SCAN": 3.77, "PBEsol": 3.25, "LDA": 3.18, "HSE06": 5.01}, "lattice_constants_A": {"r²SCAN+rVV10": [5.268, 5.143, 5.261], "r²SCAN": [5.339, 5.174, 5.256], "PBEsol": [5.304, 5.154, 5.247], "LDA": [5.228, 5.103, 5.214], "HSE06": [5.384, 5.191, 5.226]}, "what_explains_them_in_r²SCAN+rVV10": {"angles_deg": [90.0, 90.0, 98.5], "volume_per_cation_site_A3": 35.24, "density_g_per_cm3": 9.699, "by_element": {"La": {"coordination": 6.6, "bond_A": 2.35, "bader_charge_e": 2.13, "mean_born_charge_e": 4.29, "shift_against_O_pm_per_MV_per_cm": 0.6}, "Hf": {"coordination": 6.7, "bond_A": 2.134, "bader_charge_e": 2.72, "mean_born_charge_e": 5.2, "shift_against_O_pm_per_MV_per_cm": 0.6}, "Ta": {"coordination": 6.4, "bond_A": 2.043, "bader_charge_e": 3.02, "mean_born_charge_e": 6.23, "shift_against_O_pm_per_MV_per_cm": 0.59}, "O": {"coordination": 3.2, "bond_A": 2.132, "bader_charge_e": -1.34, "mean_born_charge_e": -2.61}}, "largest_shear_stress_that_the_held_shape_leaves_GPa": 1.0, "effective_polar_frequency_per_cm": 316, "ions'_part_of_the_permittivity_33": {"linear": 16.4, "between fields of ±1 MV/cm": 16.4}}}}, "changes": {"from": "HfO2, stress-free", "the polar phase's mean static permittivity": {"r²SCAN+rVV10": 10.6, "PBEsol": 10.1, "LDA": 4.3, "methods_agree_on_the_sign": "yes"}, "the polar phase's e33, in C/m²": {"r²SCAN+rVV10": -1.31, "PBEsol": -1.07, "LDA": -0.82, "methods_agree_on_the_sign": "yes"}, "the polar phase's d33 with its plane clamped, in pm/V": {"r²SCAN+rVV10": -7.25, "PBEsol": -6.39, "LDA": -3.46, "methods_agree_on_the_sign": "yes"}, "the tetragonal phase's mean static permittivity": {"r²SCAN+rVV10": -45.0, "r²SCAN": -81.2, "PBEsol": -49.8, "LDA": -22.9, "HSE06": -45.9, "methods_agree_on_the_sign": "yes"}, "the monoclinic phase's mean static permittivity": {"r²SCAN+rVV10": 2.9, "r²SCAN": 3.4, "PBEsol": 2.9, "LDA": 2.5, "HSE06": 3.6, "methods_agree_on_the_sign": "yes"}}, "r²SCAN+rVV10_structure_of_the_polar_phase": {"cell_A": [[10.686, 0.0, 0.0], [0.0, 10.172, 0.0], [0.0, 0.0, 10.295]], "fractional_positions": {"La": "0.9998 0.9975 0.9984; 0.5061 0.7579 0.7378; 0.4996 0.5016 0.4858; 0.2486 0.2473 0.0143", "Hf": "0.9858 0.0018 0.5060; 0.0077 0.7499 0.7462; 0.0136 0.7543 0.2488; 0.9807 0.4967 0.0010; 0.9643 0.5059 0.5025; 0.0079 0.2588 0.7612; 0.0172 0.2645 0.2740; 0.7630 0.9870 0.7515; 0.7702 0.9891 0.2501; 0.7375 0.7585 0.0026; 0.7328 0.7699 0.4929; 0.7652 0.4877 0.2366; 0.7321 0.2328 0.9741; 0.7377 0.2503 0.4997; 0.4793 0.9727 0.0016; 0.4860 0.0001 0.4933; 0.5233 0.7618 0.2486; 0.4966 0.4861 0.0038; 0.4956 0.2456 0.7423; 0.2579 0.9957 0.7517; 0.2411 0.0056 0.2582; 0.2403 0.7433 0.0004; 0.2312 0.7730 0.5010; 0.2296 0.2719 0.5237", "Ta": "0.7605 0.4857 0.7542; 0.5368 0.2394 0.2340; 0.2818 0.5010 0.7519; 0.2703 0.5066 0.2500", "O": "0.8611 0.8451 0.8668; 0.8874 0.8642 0.6260; 0.8636 0.8643 0.3773; 0.8790 0.8448 0.1331; 0.9268 0.5832 0.8159; 0.7996 0.6030 0.5879; 0.9264 0.5977 0.3293; 0.8221 0.5932 0.0717; 0.8415 0.3717 0.8824; 0.8907 0.3694 0.6366; 0.8457 0.3703 0.3832; 0.9095 0.3692 0.1409; 0.8877 0.1226 0.8399; 0.8228 0.1003 0.5845; 0.9218 0.1042 0.3450; 0.8159 0.1032 0.0919; 0.6245 0.8943 0.8814; 0.6404 0.9169 0.6148; 0.6149 0.9064 0.3673; 0.6378 0.8885 0.1259; 0.6856 0.6330 0.8328; 0.5554 0.7095 0.5240; 0.6842 0.6538 0.3205; 0.5820 0.6431 0.0794; 0.6018 0.3853 0.8614; 0.6554 0.3893 0.6266; 0.6107 0.3775 0.3414; 0.6571 0.3736 0.1051; 0.6546 0.1456 0.8147; 0.5664 0.1681 0.5642; 0.6823 0.1520 0.3241; 0.5718 0.1447 0.0749; 0.3515 0.8672 0.8758; 0.3692 0.8854 0.6086; 0.3582 0.8750 0.3651; 0.4010 0.8172 0.1044; 0.4187 0.5921 0.8512; 0.3178 0.6230 0.6097; 0.4237 0.6047 0.2970; 0.3145 0.5668 0.0724; 0.3624 0.3644 0.8650; 0.3848 0.3736 0.6295; 0.3216 0.3888 0.3849; 0.4166 0.3601 0.1481; 0.4115 0.1021 0.8521; 0.3330 0.1258 0.6135; 0.4338 0.1268 0.3361; 0.3422 0.0637 0.1073; 0.1194 0.8535 0.8681; 0.1318 0.8970 0.6241; 0.1040 0.8854 0.3785; 0.1544 0.8672 0.1364; 0.1700 0.6171 0.8387; 0.0667 0.6590 0.5731; 0.1812 0.6457 0.3341; 0.0729 0.6480 0.0837; 0.0821 0.3602 0.9111; 0.1499 0.3905 0.6718; 0.0825 0.3760 0.4256; 0.1483 0.3919 0.1743; 0.1438 0.1216 0.8443; 0.0692 0.1569 0.6007; 0.1777 0.1463 0.3776; 0.1003 0.1303 0.1504"}}, "notes_on_the_results": {"doubts": ["In r²SCAN+rVV10 and PBEsol the polar cell lies 32 to 33% of the way from the pure phase to the tetragonal phase, so its piezoelectric constants can be far from an undistorted one's.", "The polar phase's softest strain has a modulus of 32 GPa in r²SCAN+rVV10, 30 GPa in PBEsol and 77 GPa in LDA, so the constants d that involve it are uncertain.", "In every method the tetragonal cell has distorted with the cell's own period, and only 33 to 42% of the Hf and Zr that could have eight bonds keep them. That can halve its permittivity."]}, "run_times": ["one phase's search with PET-MAD, and its r²SCAN+rVV10 relaxations in our DFT code, 6 runs (96 atoms): 274 to 1,102 s each on 8 vCPUs (AMD EPYC).", "r²SCAN+rVV10 relaxations and responses to fields and strains, for 3 phases, in our DFT code (96 atoms): 5,093 s on 16 vCPUs (Intel Xeon).", "the phases relaxed again in r²SCAN, in our DFT code, with steps from PET-MAD (96 atoms): 327 s on 8 vCPUs (AMD EPYC).", "r²SCAN relaxations and responses to fields and strains, for 2 phases, in our DFT code (96 atoms): 1,291 s on 16 vCPUs (AMD EPYC).", "the phases relaxed again in PBEsol, in our DFT code, with steps from PET-MAD (96 atoms): 172 s on 8 vCPUs (AMD EPYC).", "PBEsol relaxations and responses to fields and strains, for 3 phases, in our DFT code (96 atoms): 1,959 s on 16 vCPUs (AMD EPYC).", "the phases relaxed again in LDA, in our DFT code, with steps from PET-MAD (96 atoms): 473 s on 8 vCPUs (AMD EPYC).", "LDA relaxations and responses to fields and strains, for 3 phases, in our DFT code (96 atoms): 1,436 s on 16 vCPUs (AMD EPYC).", "HSE06 relaxations and responses to fields and strains, for 3 phases, in our DFT code (96 atoms): 613 s on one H200."]}